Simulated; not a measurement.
{"formula": "Mn2FeAs2", "space_group": "Ibam", "property": "orbital make-up of the electronic states", "method": {"name": "r²SCAN, with Löwdin's projections of the states", "program": "our DFT code", "known_error": "In our tests on 61 crystals, our DFT code and VASP agreed within 0.05 eV on a centre and 1 point on a share nine times in ten, but another choice of orbitals often changes a share by 10 to 60% of itself, and typically moves a centre by 0.1 eV, or by 0.3 for an early metal's d and 0.7 for a metal's p."}, "notes": ["Our DFT code projects the states on free atoms' orbitals, made orthogonal by Löwdin's method, and our own script averages over energy, so counts and shares are approximate.", "A shell's centre is the mean energy of the middle 80% of its filled states, over all its element's atoms, and its marks are the means around their 10% and 90% points. Its count includes its share of the bonds, so a formally empty shell has one too.", "Energies are from the Fermi level, and states are counted down to −12 eV, or −17 for As 4s and As 4p. A shell may have gaps between its marks, so its centre is a mean and needn't be a level. Weight in a distant band can pull a mark far out, and the centre too.", "Densities of states are of both spins, and are converged to about 5%, except beside narrow peaks and in dips. Those at the Fermi level are averaged over about 0.1 eV, so beside a steep edge they take in its tail.", "The rest of the states lies in shells that aren't named, such as most elements' outer s, or in no orbital, as between the atoms. Most metals' empty p shells aren't projected on, so their neighbours' counts and shares take in part of that weight.", "The remaining notes are on the crystal's structure and ground state.", "r²SCAN puts the magnetic metals Cr, Fe and Co too low in energy beside many of their compounds, so one that has been made can seem unstable, most of all where that element is among its competing phases.", "r²SCAN can give a metal moments that are too large, or that the real one lacks, and can choose the wrong order.", "r²SCAN's large moments on Mn made several metals' volumes over 5% too large in our tests."], "caution": "The crystal's structure or ground state is in some doubt; see the notes after the results.", "values": {"filled_shells": {"Mn 3d": {"electrons_per_atom": 5.4, "centre_eV": -3.66, "lower_mark_eV": -5.0, "upper_mark_eV": -1.8}, "Fe 3d": {"electrons_per_atom": 6.8, "centre_eV": -3.0, "lower_mark_eV": -4.9, "upper_mark_eV": -0.9}, "As 4s": {"electrons_per_atom": 1.7, "centre_eV": -11.66, "lower_mark_eV": -12.5, "upper_mark_eV": -7.3}, "As 4p": {"electrons_per_atom": 4.2, "centre_eV": -3.69, "lower_mark_eV": -5.9, "upper_mark_eV": -1.2}}, "states_at_the_fermi_level_per_eV_per_atom": 0.21, "mean_states_per_eV_per_atom_in_ranges_from_the_fermi_level": {"−1.5 to 0 eV": 0.51, "−0.3 to 0 eV": 0.18, "0 to 0.3 eV": 0.35, "0 to 1.5 eV": 0.75}, "shares_at_the_fermi_level_percent": {"Fe 3d": 48, "As 4p": 23, "Mn 3d": 17, "As 4s": 2, "the rest": 11}, "states_at_the_fermi_level_per_eV_per_atom_of_its_element": {"Mn 3d": 0.092, "Fe 3d": 0.51, "As 4s": 0.009, "As 4p": 0.12}}, "structure": {"cell": {"a": 6.159, "b": 10.678, "c": 5.192}, "sites": [["Mn", "8j", 0.1732, 0.375, 0], ["Fe", "4a", 0, 0, 0.25], ["As", "8j", 0.2517, 0.1306, 0]], "relaxed_in": "r²SCAN", "starting_structure": "a calculated one from the Alexandria database"}, "ground_state": {"method": "r²SCAN", "program": "our DFT code", "energy_above_hull_meV_per_atom": 44, "magnetic_order": "ferrimagnetic", "kind_of_order_is_decided_in_this_method": false}, "notes_on_the_results": {"notes": ["Within 1.5 eV of the Fermi level the density of states, per eV and atom and averaged over about 0.1 eV, is highest (1.45) at +1.45 eV. Within 1.5 eV of the Fermi level it is lowest (0.17) at −0.20 eV.", "The remaining notes are on the crystal's structure and ground state.", "The magnetic order is undecided, since the lowest states are too close to rank with confidence."]}, "run_times": {"this_property": ["Our DFT code, r²SCAN single point with density of states (10 atoms, 8×8×8 k-mesh, 14×14×14 k-mesh for the density of states, spin-polarised): 58 s on 16 vCPUs (AMD EPYC)."]}}